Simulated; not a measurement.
{"formula": "TaCo2Au", "space_group": "P4/mmm", "property": "relaxed structure and formation energy", "method": {"name": "r²SCAN", "program": "our DFT code", "known_error": "On magnetic metals in our tests, it missed measured formation enthalpies by 0.08 eV per atom and volumes by 2% on average. Its competing phases and elements may have used any of our builds. Put on one zero, their energies agreed within 0.13 meV per atom in nine of ten, but about one magnetic run in fifty ended in another state."}, "notes": ["A learned potential took the relaxation's first steps, and DFT finished it. No distortion of lower symmetry was looked for, except any that an order of spins or orbitals brings, so the crystal may be unstable against one.", "The values with spin–orbit coupling rest on a further run, with no atom moved and the spins started along c. All the others leave it out. In our tests on six compounds, our DFT code and VASP differed by 0.01 eV per atom on average in the coupling's effect on the formation energy.", "The hull is built from a list of measured and predicted phases of these elements, in the same method. Most of those were relaxed by a learned potential and then loosely by DFT, which in a few left the potential's cell as it was.", "In our tests the cohesive energies of 22 transition metals missed by 0.4 eV per atom on average, and a compound carries its elements' errors in proportion.", "The states at the Fermi level are averaged over about 0.1 eV.", "The formation energy is relative to bcc Ta, ferromagnetic fcc Co (lower in r²SCAN than its usual form) and fcc Au.", "Our list of phases has no other structure of this formula, so none was compared.", "r²SCAN puts the magnetic metals Cr, Fe and Co too low in energy beside many of their compounds, so one that has been made can seem unstable, most of all where that element is among its competing phases. In our tests, the formation energies of CoSb, Co₂P, Zr₂Co, HfCo₂, FeGe, FeSi and Cr₃Si lay about 0.1 to 0.2 eV per atom above measured ones, but those of Pt's alloys with Cr or Fe (CrPt₃, FePt, FePt₃ and Fe₃Pt) lay about as far below.", "r²SCAN can give a metal moments that are too large, or that the real one lacks, and can choose the wrong order."], "structure": {"cell": {"a": 4, "c": 3.438}, "sites": [["Ta", "1a", 0, 0, 0], ["Co", "2e", 0, 0.5, 0.5], ["Au", "1c", 0.5, 0.5, 0]], "relaxed_in": "r²SCAN", "before_relaxation": {"source": "a calculated one from the Alexandria database", "space_group": "P4/mmm", "cell": {"a": 3.973, "c": 3.497}, "sites": [["Ta", "1a", 0, 0, 0], ["Co", "2e", 0, 0.5, 0.5], ["Au", "1c", 0.5, 0.5, 0]]}}, "values": {"formation_energy_eV_per_atom": 0.004, "energy_above_hull_meV_per_atom": 107, "cohesive_energy_eV_per_atom": 5.2, "band_gap_eV": 0.0, "states_at_fermi_level_per_eV_per_atom": 0.34, "unenhanced_sommerfeld_coefficient_mJ_per_K2_per_mol_of_atoms": 0.8, "density_g_per_cm3": 14.97, "volume_Å3_per_atom": 13.75, "magnetic_order": "antiferromagnetic", "kind_of_order_is_decided_in_this_method": true, "net_moment_μB_per_formula_unit": 0.0, "formation_energy_with_spin_orbit_eV_per_atom": -0.028, "band_gap_with_spin_orbit_eV": 0.0, "states_at_fermi_level_with_spin_orbit_per_eV_per_atom": 0.35, "dimensions_of_bonding": 3, "is_polar": false, "nearest_neighbours_Å": {"Co–Au": 2.64, "Ta–Co": 2.64}, "neighbours": {"Ta": "8 Co at 2.64 Å and 4 Au at 2.83 Å [cuboctahedron]", "Co": "4 Ta at 2.64 Å, 4 Au at 2.64 Å and 4 Co at 2.83 Å [cuboctahedron]", "Au": "8 Co at 2.64 Å and 4 Ta at 2.83 Å [cuboctahedron]"}, "shortest_distances_of_other_pairs_Å": {"Ta–Ta": 3.44, "Au–Au": 3.44}, "lowest_mixture_of_other_formulas": [{"formula": "TaCo", "space_group": "Pm-3m", "share_of_atoms": 0.5, "formation_energy_eV_per_atom": -0.207, "structure_is_from": "the Materials Project"}, {"formula": "Au", "share_of_atoms": 0.25}, {"formula": "Co", "share_of_atoms": 0.25}], "energy_above_that_mixture_meV_per_atom": 107}, "run_times": {"relaxation_and_ground_state": ["The learned potential PET-OMat, first guess at the structure, which DFT may not use (4 atoms): 14 s on 4 vCPUs (Intel Xeon).", "Our DFT code, r²SCAN single point, 18 runs: from 8 s (4 atoms, 800 k-points, light settings) to 58 s (8 atoms, 810 k-points, spin-polarised) on 4 vCPUs (Intel Xeon), summing to 7.3 min.", "Our DFT code, r²SCAN relaxation, 2 runs (4 atoms, 686 k-points): 17 s (5 steps) and 23 s (6 steps) on 4 vCPUs (Intel Xeon).", "Our DFT code, r²SCAN relaxation, 2 runs: 11 s (4 atoms, 3,744 k-points, 4 steps) and 13 s (8 atoms, 384 k-points, spin-polarised, 7 steps) on 16 vCPUs (AMD EPYC).", "Our DFT code, r²SCAN single point with band energies (8 atoms, 810 k-points, bands at 205 k-points, spin-polarised): 19 s on 16 vCPUs (AMD EPYC).", "Our DFT code, r²SCAN single point with density of states (8 atoms, 216 k-points, 1,728-point k-mesh for the density of states, spin-polarised): 19 s on 16 vCPUs (Intel Xeon).", "Our DFT code, r²SCAN+SOC single point with density of states (8 atoms, 216 k-points, 1,728-point k-mesh for the density of states): 40 s on 16 vCPUs (Intel Xeon).", "Together these used 60 vCPU-minutes."]}}